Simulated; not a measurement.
{"formula": "La2PdAu3As4", "space_group": "P-4m2", "property": "Bader charges", "method": {"name": "r²SCAN, with Bader's analysis of the density", "program": "our DFT code", "known_error": "In our tests on over 100 crystals, our DFT code's and VASP's mean charges of an element differed by 0.01 e in the median, and by about 0.3 e at most, in perchlorates, where our DFT code's match a calculation with all the electrons."}, "notes": ["Sites are numbered by element in the order of the structure's list, and are given only where an element's atoms differ by 0.05 e or more.", "A Bader charge is not an oxidation state: in a salt it's usually smaller, and in an alloy it also counts how the atoms share the space.", "Our own script averages the atoms' charges, and gives any maximum of the density on a bond between two like atoms of a non-metal or metalloid to those atoms.", "Electrons between the atoms, as in an electride, count as an atom's unless the density has a maximum there.", "The values leave out spin–orbit coupling."], "values": {"mean_charges_e": {"La": 1.7, "Pd": -0.39, "Au": -0.6, "As": -0.3}, "charges_of_unlike_sites_e": {"Au1": -0.53, "Au2": -0.63, "As1": -0.25, "As2": -0.24, "As3": -0.36}, "mean_basin_volumes_Å3": {"La": 22.7, "Pd": 19.7, "Au": 22.5, "As": 20.2}}, "structure": {"cell": {"a": 4.564, "c": 10.239}, "sites": [["La", "2g", 0, 0.5, 0.2437], ["Pd", "1a", 0, 0, 0], ["Au", "1b", 0.5, 0.5, 0], ["Au", "2g", 0, 0.5, 0.6296], ["As", "1c", 0.5, 0.5, 0.5], ["As", "1d", 0, 0, 0.5], ["As", "2g", 0, 0.5, 0.8732]], "relaxed_in": "r²SCAN", "starting_structure": "a calculated one from the Alexandria database"}, "ground_state": {"method": "r²SCAN", "program": "our DFT code", "energy_above_hull_meV_per_atom": 125, "magnetic_order": "none"}, "run_times": {"this_property": ["Our DFT code, r²SCAN single point with Bader charges (10 atoms, 432 k-points): 72 s on 4 vCPUs (Intel Xeon)."]}}